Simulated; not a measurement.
{"formula": "ZnO", "space_group": "P6_3mc", "property": "barrier to an ion's migration", "of": {"ion": "O", "charge": -2, "mechanism": "vacancy", "path": "the easiest that leads in all three directions"}, "method": {"name": "r²SCAN in a supercell, on paths from nudged elastic bands in the learned potential PET-MAD", "program": "The DFT code, with UPET 0.3.1 and ASE 3.30 for the paths", "known_error": "For doubly charged ions in crystals without moments we have compared only four barriers with measurements, which plain r²SCAN missed by 0.1 to 0.3 eV, three of them too low."}, "notes": ["The barrier is the least energy, above the lowest form of one isolated vacancy, at which the hops that were found join into one network in three directions. The energy to make the vacancy, its binding to other defects, and zero-point motion are left out.", "The supercell has 72 atoms and repeats every 9.7 Å, with the crystal's lattice held. The vacancy is made by removing O²⁻, against a uniform background charge, so no polaron goes with it.", "The potential's own values come from structures that the learned potential PET-MAD relaxed and DFT didn't. The potential was trained on r²SCAN, and has no notion of charge.", "Within one search, any second potential only recalculates the energies, with no atom moved, and its figures aren't given here.", "The search follows a limited number of forms and hops, and can miss a lower path.", "Fixed settings of the search for hops, unless a run says otherwise: BFGS relaxes the defect's forms to 0.015 eV/Å or for 150 steps, whichever comes first. A band starts with 5 to 9 images between its ends, and has springs of 1 eV/Å² and the improved tangent. FIRE moves it to 0.3 eV/Å or for 25 steps, and then, with its top image climbing and looser limits for the others, to 0.04 eV/Å or for 80 steps. A band that passes a resting place is split there. A top image that hasn't settled is then moved on its own, by BFGS. A hop is given up if its ends relax to other places, if over 0.12 eV/Å is left on its top image, or if an atom jumps over 2.2 Å between images. In a larger cell BFGS relaxes each form and saddle to 0.01 eV/Å or for 110 steps, with a saddle kept from moving along its band. Any band still running 120 minutes into the search is stopped, and so is any relaxation at 180 minutes.", "Fixed settings of DFT's correction of a hop: it takes up to 10 quasi-Newton steps, which start from the potential's force constants and move no atom over 0.2 Å. They end once the next is predicted to change the energy by under 0.02 eV, or 0.06 after the last that is allowed, and that change is added. A saddle whose first forces reach 0.15 eV/Å (rms) is also tested by a step off it.", "The remaining notes are on the crystal's structure and ground state.", "The gap of an oxide of Zn, Cd, In or tetravalent Sn in r²SCAN is often half the real one."], "caution": "Some of these results are doubtful; see the notes after them.", "values": {"barrier_in_all_three_directions_eV": 1.47, "hops_calculated_in_DFT": [{"between": "two O sites", "length_Å": 3.21, "saddle_above_the_lowest_form_eV": 1.47}], "neighbours_of_the_moving_ion": {"at_the_limiting_saddle": "3 Zn at 1.84 to 2.11 Å and 3 O at 2.61 to 3.02 Å", "nearest_other_atom_there": "Zn at 2.77 Å", "nearest_Zn_there_had_they_not_moved": "1.54 to 2.35 Å", "nearest_Zn_when_it_is_on_its_lattice_site": "4 at 1.97 Å"}, "by_the_learned_potential_alone": {"barrier_in_all_three_directions_without_size_correction_eV": null, "energies_along_the_limiting_hop_without_size_correction_eV": [0.0, 0.11, 0.95, 2.1, 2.81, 1.02, 0.01], "limiting_hop_bows_by_Å": 0.4}}, "structure": {"cell": {"a": 3.236, "c": 5.21}, "sites": [["Zn", "2b", "1/3", "2/3", 0], ["O", "2b", "1/3", "2/3", 0.3798]], "relaxed_in": "r²SCAN", "starting_structure": "a measured one from the Crystallography Open Database"}, "ground_state": {"method": "r²SCAN", "program": "dft", "energy_above_hull_meV_per_atom": 0, "magnetic_order": "none"}, "notes_on_the_results": {"notes": ["The barrier isn't corrected for the strain between the defect and its periodic copies, which is often worth 0.1 eV. The potential's correction, from a cell of 216 atoms (14.2 Å), wasn't applied, since the potential is too far from r²SCAN here. By a sum over point charges, the charge's interaction with its copies makes the barrier too high by about 0.4 eV divided by the static permittivity, which wasn't calculated.", "On the potential's vacancy and saddle, r²SCAN found forces of 0.41 eV/Å (rms). Relaxing them in r²SCAN moved atoms by up to 0.67 Å. That took 4 steps for the vacancy and 5 steps for the saddle.", "The easiest path, which crosses the crystal in the ab plane, takes 1.35 eV, by a calculation that rests partly on structures which only the potential relaxed.", "The potential's own barrier has no value, since the top of a hop that may decide the barrier changes from 2.44 to 1.60 eV between supercells of 72 and 216 atoms. Taken as they stand, its energies give 2.81 eV in this supercell."]}, "run_times": {"this_property": ["The learned potential PET-MAD, relaxations and nudged elastic bands for a vacancy's hops (71 atoms, at least 3 paths, minima and saddles relaxed again with 215 atoms): 3.2 min on 16 vCPUs (Intel Xeon).", "The learned potential PET-MAD, finite-difference Hessian to precondition DFT's steps, 2 runs (71 atoms): 74 to 82 s each on 4 vCPUs (AMD EPYC).", "r²SCAN single point, 12 runs (71 atoms, 1 k-point, charged cell): 36 to 69 s each on 4 vCPUs, summing to 9.2 min.", "Together these used 99 vCPU-minutes."]}}